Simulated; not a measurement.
{"formula": "C12H11BrO4S", "space_group": "P-1", "property": "band gap", "method": {"name": "HSE06, without phonons or spin–orbit coupling, but for the values that name the coupling", "program": "dft", "known_error": "In our tests on crystals of molecules or rare-gas atoms, HSE06's gap was 2 to 4.6 eV narrower than our G₀W₀'s and 3.8 narrower than one measured band gap, though 0.3 above one edge of absorption."}, "notes": ["Coordinates of k are in the reciprocal axes of the conventional cell."], "caution": "The crystal's structure or ground state is in some doubt; see the notes after the results.", "values": {"band_gap_eV": 4.28, "gap_type": "indirect", "valence_top_at": "zone-boundary point k = (0.5, 0.5, 0)", "conduction_bottom_at": "zone-boundary point k = (0, 0.5, 0.5)", "least_direct_gap_eV": 4.41, "least_direct_gap_at": "zone-boundary point k = (0, 0.5, 0.5)", "band_gap_with_spin_orbit_eV": 4.28}, "structure": {"cell": {"a": 7.798, "b": 8.53, "c": 10.077, "alpha": 79.87, "beta": 78.5, "gamma": 68.17}, "sites": [["C", "2i", -0.0085, 0.277, 0.0581], ["C", "2i", 0.0067, 0.8789, 0.2623], ["C", "2i", 0.0189, 0.7135, 0.4875], ["C", "2i", 0.0499, 0.2315, 0.6367], ["C", "2i", 0.1381, 0.9383, 0.2908], ["C", "2i", 0.151, 0.7721, 0.5156], ["C", "2i", 0.2051, 0.8852, 0.4161], ["C", "2i", 0.2323, 0.0514, 0.2191], ["C", "2i", 0.3441, 0.0609, 0.303], ["C", "2i", 0.3972, 0.3378, 0.2309], ["C", "2i", 0.4787, 0.5815, 0.1506], ["C", "2i", 0.4756, 0.1527, 0.286], ["H", "2i", 0.0304, 0.6336, 0.8697], ["H", "2i", 0.0297, 0.6562, 0.0435], ["H", "2i", 0.032, 0.372, 0.4368], ["H", "2i", 0.0497, 0.082, 0.8329], ["H", "2i", 0.0992, 0.7982, 0.91], ["H", "2i", 0.2056, 0.732, 0.6117], ["H", "2i", 0.4126, 0.6583, 0.2349], ["H", "2i", 0.3809, 0.6129, 0.0783], ["H", "2i", 0.3999, 0.9077, 0.7855], ["H", "2i", 0.3931, 0.3975, 0.8986], ["H", "2i", 0.4784, 0.8562, 0.6166], ["O", "2i", 0.2495, 0.9932, 0.9722], ["O", "2i", 0.2373, 0.417, 0.213], ["O", "2i", 0.3282, 0.9622, 0.4241], ["O", "2i", 0.4667, 0.5963, 0.7974], ["S", "2i", 0.2326, 0.1372, 0.0472], ["Br", "2i", 0.2355, 0.3105, 0.6692]], "relaxed_in": "r²SCAN+rVV10", "starting_structure": "a measured one from the Crystallography Open Database"}, "ground_state": {"method": "r²SCAN+rVV10", "program": "dft", "energy_above_hull_meV_per_atom": 268, "band_gap_eV": 3.4, "magnetic_order": "none"}, "notes_on_the_results": {"notes": ["Spin–orbit coupling doesn't change the gap in r²SCAN on this structure, and so is taken not to change HSE06's.", "The remaining notes are on the crystal's structure and ground state.", "The crystal's relaxation moved far from the starting structure.", "Its volume ends 9% smaller and its cell's b ends 6% shorter than in the measured structure from which it began. The calculation leaves out thermal and zero-point expansion."]}, "run_times": {"this_property": ["HSE06 single point with band energies (58 atoms, 12 k-points, bands at 7 k-points): 51 s on 32 vCPUs (Intel Xeon).", "r²SCAN single point, 2 runs (58 atoms): 16 s (18 k-points) and 35 s (75 k-points) on 16 vCPUs (Intel Xeon).", "r²SCAN single point with band energies, 3 runs (58 atoms, 18 k-points): from 11 s (bands at 61 k-points) to 25 s (bands at 60 k-points) on 16 vCPUs (AMD EPYC), summing to 57 s.", "r²SCAN+SOC single point with band energies (58 atoms, 18 k-points, with a search for the band edges over many further k-points): 33 s on 16 vCPUs (Intel Xeon).", "Together these used 65 vCPU-minutes.", "Of these, the runs added for a study of the band edges with spin–orbit coupling (methods run: r²SCAN, r²SCAN+SOC) used 38 vCPU-minutes.", "A calculation may also rest on runs that weren't added for it."]}}